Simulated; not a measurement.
{"series": "Core levels of amorphous Al₂O₃", "what_changes": "how the surface is ended", "about": "These values are gathered from the members' own records, and the series may have further members that aren't given here. A pair of members is compared in the methods that have both. The methods disagree on it if two put it in opposite orders, each by more than any stated margin, and it's otherwise too close to tell if one is within that margin. Signs are counted likewise. A percentage is null where the mean size is within the margin. Agreement between methods doesn't show that they're right.", "quantities": [{"quantity": "shift from the substrate's own line, of a top atom of the substrate's anion, in eV", "methods_and_checks": ["Plane-wave PAW DFT in VASP 6.6.1, as the difference of total energies with and without a core hole, corrected on a surface for the hole's periodic images. Each functional takes the same structure, which r²SCAN+rVV10 in our DFT code relaxed, mostly from a learned potential's proposal. Each element's binding energies are tied to one measured line, so the functionals' agreement on their size shows little, and it's their changes between members that test them. The runs have a frozen core, and on our test molecules r²SCAN's 2p shifts of Al, Si, P and S were on average 6 to 7% larger than all-electron PySCF's, by up to 0.6 eV, and some metals' were off by as large a share or more. A small shift whose initial- and final-state parts nearly cancel can be off by a larger one. A member with unlike atoms of an element gives the sort that its note names. Unless the quantity names an element, that atom can be of another element from one member to the next, as the one that binds comes first. Outside metals each face has its own zero, its vacuum level, so a change of binding energy between faces includes that of their potentials, and spectra wouldn't show it as it stands. Members can differ in their site and coverage, and their own records have the known errors."], "members": [{"member": "bare amorphous Al₂O₃", "note": "1s of O bonded to 3 Al; the mean of 1 at -0.42 and 8 at 0.69 in r²SCAN", "r²SCAN": 0.56, "HSE06": 0.57, "PBEsol": 0.56}, {"member": "amorphous Al₂O₃ with 7.2 F per nm²", "note": "1s of O bonded to 3 Al; the mean of 7 at -0.14 and 1 at 1.04 in r²SCAN; its sort is unchecked against measurements", "r²SCAN": 0.01, "HSE06": 0.01, "PBEsol": -0.01}, {"member": "amorphous Al₂O₃ with 7.2 OH per nm²", "note": "1s of O bonded to H and 2 Al; the mean of 1 at 1.29 and 3 at 1.50 in r²SCAN", "r²SCAN": 1.45, "HSE06": 1.45, "PBEsol": 1.39}], "agreement": {"margin": 0.1, "all methods": {"on_each_member's_sign": {"agree": 2, "disagree": 0, "too_close_to_tell": 1}, "on_each_pair's_order": {"agree": 3, "disagree": 0}}, "HSE06 against r²SCAN": {"on_each_member's_sign": {"agree": 2, "disagree": 0, "too_close_to_tell": 1}, "on_each_pair's_order": {"agree": 3, "disagree": 0}, "mean_difference": 0.00333, "mean_absolute_difference_as_percent_of_the_mean_size": 0.5, "mean_absolute_difference_in_changes_between_members_as_percent_of_their_mean_size": 0.7}, "PBEsol against r²SCAN": {"on_each_member's_sign": {"agree": 2, "disagree": 0, "too_close_to_tell": 1}, "on_each_pair's_order": {"agree": 3, "disagree": 0}, "mean_difference": -0.0267, "mean_absolute_difference_as_percent_of_the_mean_size": 4.0, "mean_absolute_difference_in_changes_between_members_as_percent_of_their_mean_size": 4.2}}}, {"quantity": "shift from the substrate's own line, of a top atom of the substrate's cation, metal or semiconductor, in eV", "methods_and_checks": ["Plane-wave PAW DFT in VASP 6.6.1, as the difference of total energies with and without a core hole, corrected on a surface for the hole's periodic images. Each functional takes the same structure, which r²SCAN+rVV10 in our DFT code relaxed, mostly from a learned potential's proposal. Each element's binding energies are tied to one measured line, so the functionals' agreement on their size shows little, and it's their changes between members that test them. The runs have a frozen core, and on our test molecules r²SCAN's 2p shifts of Al, Si, P and S were on average 6 to 7% larger than all-electron PySCF's, by up to 0.6 eV, and some metals' were off by as large a share or more. A small shift whose initial- and final-state parts nearly cancel can be off by a larger one. A member with unlike atoms of an element gives the sort that its note names. Unless the quantity names an element, that atom can be of another element from one member to the next, as the one that binds comes first. Outside metals each face has its own zero, its vacuum level, so a change of binding energy between faces includes that of their potentials, and spectra wouldn't show it as it stands. Members can differ in their site and coverage, and their own records have the known errors."], "members": [{"member": "bare amorphous Al₂O₃", "note": "2p3/2 of Al bonded to 4 O", "r²SCAN": 0.04, "HSE06": 0.05, "PBEsol": 0.1}, {"member": "amorphous Al₂O₃ with 7.2 F per nm²", "note": "2p3/2 of Al bonded to 2 F and 2 O; the mean of 1 at 0.00 and 1 at 0.76 in r²SCAN; its sort is unchecked against measurements", "r²SCAN": 0.38, "HSE06": 0.38, "PBEsol": 0.37}, {"member": "amorphous Al₂O₃ with 7.2 OH per nm²", "note": "2p3/2 of Al bonded to 5 O; the mean of 1 at 0.20 and 3 at 0.64 in r²SCAN", "r²SCAN": 0.53, "HSE06": 0.54, "PBEsol": 0.53}], "agreement": {"margin": 0.1, "all methods": {"on_each_member's_sign": {"agree": 2, "disagree": 0, "too_close_to_tell": 1}, "on_each_pair's_order": {"agree": 3, "disagree": 0}}, "HSE06 against r²SCAN": {"on_each_member's_sign": {"agree": 2, "disagree": 0, "too_close_to_tell": 1}, "on_each_pair's_order": {"agree": 3, "disagree": 0}, "mean_difference": 0.00667, "mean_absolute_difference_as_percent_of_the_mean_size": 2.1, "mean_absolute_difference_in_changes_between_members_as_percent_of_their_mean_size": 2.0}, "PBEsol against r²SCAN": {"on_each_member's_sign": {"agree": 2, "disagree": 0, "too_close_to_tell": 1}, "on_each_pair's_order": {"agree": 3, "disagree": 0}, "mean_difference": 0.0167, "mean_absolute_difference_as_percent_of_the_mean_size": 7.4, "mean_absolute_difference_in_changes_between_members_as_percent_of_their_mean_size": 14.3}}}]}